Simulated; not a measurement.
{"formula": "CuSO4·H2O", "space_group": "P-1", "property": "electric field gradients and quadrupole couplings", "method": {"name": "r²SCAN+U (U = 3 eV on Cu)", "program": "dft", "known_error": "In our tests on 74 crystals, none a known magnet or with a U, 83 quadrupole couplings lay typically 10% from the measured ones, but small ones can be far off, and in four salts with nearly degenerate d orbitals Fe's Mössbauer splittings were mostly 1.6 to 3 times too large."}, "notes": ["The gradients are for atoms at rest. Vzz is the tensor's principal value of largest size. A coupling is the size of eQVzz/h, for the isotope's tabulated quadrupole moment Q (Stone, IAEA, INDC(NDS)-0833, 2021). A site's number counts its element's sites in the structure's order.", "The gradients are those of the magnetic state, whose order, uneven filling of the orbitals or slight distortion can give a site a gradient or an asymmetry that the structure's symmetry forbids. Where it makes a site's atoms differ, the largest is given. An NQR line leaves out the hyperfine field of that order, which would split it.", "Our tests had no ²H. Where water or a CH₃, NH₃ or NH₄ group turns, a measured coupling is an average, and can be far smaller.", "The remaining notes are on the crystal's structure and ground state.", "In our tests on ten oxides and oxychlorides of divalent Cu, the gap in r²SCAN with a U missed measured ones by 0.4 eV on average, and was from 1.0 too narrow to 0.4 too wide.", "r²SCAN+U can choose the wrong magnetic order, or give one to a crystal that really has none."], "caution": "Some of these results are doubtful; see the notes after them.", "structure": {"cell": {"a": 5.031, "b": 5.168, "c": 7.593, "alpha": 108.06, "beta": 108.15, "gamma": 92.92}, "sites": [["Cu", "1a", 0, 0, 0], ["Cu", "1h", 0.5, 0.5, 0.5], ["H", "2i", 0.0313, 0.565, 0.6931], ["H", "2i", 0.1525, 0.5859, 0.2199], ["S", "2i", 0.3965, 0.0676, 0.7504], ["O", "2i", 0.1387, 0.4328, 0.2702], ["O", "2i", 0.2639, 0.1637, 0.9022], ["O", "2i", 0.2967, 0.1864, 0.5961], ["O", "2i", 0.2882, 0.8417, 0.1544], ["O", "2i", 0.3352, 0.7596, 0.671]], "relaxed_in": "r²SCAN+U (U = 3 eV on Cu)", "starting_structure": "a measured one from the Crystallography Open Database"}, "values": {"sites": {"Cu1": {"Vzz_1e21_V_per_m2": -20.6, "asymmetry": 0.2, "Vzz_axis": "at 89° to its shortest bond (to O)", "isotope": "63Cu", "quadrupole_coupling_size_MHz": 110, "highest_NQR_line_MHz": 55.3}, "Cu2": {"Vzz_1e21_V_per_m2": -22.5, "asymmetry": 0.12, "Vzz_axis": "at 86° to its shortest bond (to O)", "isotope": "63Cu", "quadrupole_coupling_size_MHz": 120, "highest_NQR_line_MHz": 60.0}, "H1": {"Vzz_1e21_V_per_m2": 3.56, "asymmetry": 0.08, "isotope": "2H", "quadrupole_coupling_size_MHz": 0.246, "highest_NQR_line_MHz": 0.189}, "H2": {"Vzz_1e21_V_per_m2": 3.15, "asymmetry": 0.1, "isotope": "2H", "quadrupole_coupling_size_MHz": 0.218, "highest_NQR_line_MHz": 0.168}, "S": {"Vzz_1e21_V_per_m2": -2.39, "asymmetry": 0.59, "isotope": "33S", "quadrupole_coupling_size_MHz": 4.01, "highest_NQR_line_MHz": 2.12}, "O1": {"Vzz_1e21_V_per_m2": -10.8, "asymmetry": 0.87, "isotope": "17O", "quadrupole_coupling_size_MHz": 6.71, "highest_NQR_line_MHz": 1.81}, "O2": {"Vzz_1e21_V_per_m2": 14.5, "asymmetry": 0.29, "isotope": "17O", "quadrupole_coupling_size_MHz": 8.96, "highest_NQR_line_MHz": 2.64}, "O3": {"Vzz_1e21_V_per_m2": 13.4, "asymmetry": 0.07, "isotope": "17O", "quadrupole_coupling_size_MHz": 8.29, "highest_NQR_line_MHz": 2.49}, "O4": {"Vzz_1e21_V_per_m2": 14.3, "asymmetry": 0.38, "isotope": "17O", "quadrupole_coupling_size_MHz": 8.83, "highest_NQR_line_MHz": 2.58}, "O5": {"Vzz_1e21_V_per_m2": 14.2, "asymmetry": 0.41, "isotope": "17O", "quadrupole_coupling_size_MHz": 8.76, "highest_NQR_line_MHz": 2.55}}}, "ground_state": {"method": "r²SCAN+U", "program": "dft", "energy_above_hull_meV_per_atom": 0, "magnetic_order": "antiferromagnetic"}, "notes_on_the_results": {"notes": ["By Löwdin's projections, Cu1's d orbitals hold 9.21 electrons, and dxy + dx²−y² − (dxz + dyz)/2 − dz² is −0.72, with z along the axis of Vzz; Cu2's d orbitals hold 9.21 electrons, and dxy + dx²−y² − (dxz + dyz)/2 − dz² is −0.73, with z along the axis of Vzz. These counts move charge from anions to cations, so they compare only between sites with like neighbours, and to about 0.03 electron. A positive imbalance makes Vzz more positive, but uneven p orbitals, which aren't counted, often outweigh it.", "Where the asymmetry is near 1, Vzz's sign and axis say little.", "The remaining notes are on the crystal's structure and ground state.", "The electrons with a U may settle in several states, and this is the lowest that a search found in this cell."]}, "run_times": {"this_property": ["r²SCAN+U single point with electric field gradients (36 atoms, 120 k-points, spin-polarised): 89 s on 16 vCPUs (AMD EPYC).", "r²SCAN+U single point (36 atoms, 120 k-points, spin-polarised): 79 s on 16 vCPUs (AMD EPYC).", "Together these used 45 vCPU-minutes."]}}